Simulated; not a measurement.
{"material": "amorphous As₂₃Ge₅Se₇₂", "family": "selector and phase-change alloys", "design": {"base": "Se", "second": "As", "second_percent": 23, "third": "Ge", "third_percent": 5, "fourth": null, "fourth_percent": 0}, "nominal_atomic_percent": {"As": 23.0, "Ge": 5.0, "Se": 72.0}, "method": "One cell of this glass, which learned potentials quenched from the melt and DFT then relaxed. One cell's values scatter about the glass's. The melts were cooled under a load, which was chosen to bring six trial glasses near their measured densities. So fast a quench leaves more disorder than a real glass has, and the composition may really crystallise or unmix. VASP then calculated the cells in r²SCAN+rVV10 at one k-point, without spin. A cell counts as relaxed if no force is over 0.15 eV/Å. A learned potential proposes how the ions follow a strain or a field, and directions in which it slides are pinned. That can leave one cell's modulus a fifth too high. The moduli are Voigt's averages, an upper bound. Neighbours are counted within 0.4 Å of the sum of their covalent radii but not across four-membered rings, and their means are over the atoms. The mean bond length averages each kind of bond's median. The formation energy is from the elements' crystals and molecules, whose runs had their own cutoff and k-meshes, with no correction. The electrons' responses are plain r²SCAN's. The spectrum is of independent electrons on a finer mesh, with the empty bands raised by HSE06's shift. Tauc's line is fitted where α is 100,000 to 400,000 per cm. The index is at 1550 nm, from that spectrum alone. The index leaves out the defects' absorption, below the Tauc gap or under 0.25 eV in r²SCAN. A nearly gapless cell's index can be a fifth from the others'.", "check_against_measurements": {"summary": "Against measurements on chalcogenide films and glasses, this method's mean error, and its root-mean-square error in a change, were: density 3% low and 4% (32 cases, and 1 with no value); Young's modulus 14% low and 20% (32 cases); index 7% high and 11% (18 cases); dielectric constant κ 4% high and 24% (8 cases, and 2 with no value); Tauc gap 22% low and 29% (27 cases). Over amorphous materials of all sorts, they were 1% high and 2% for 50 bond lengths, and 1% high and 13% for 53 coordination numbers. Between like materials the Tauc gap did no better than predicting no change. There were too few cases to judge dielectric constant κ. No formation energy or thermal conductivity was compared.", "properties": {"density": {"bar": "met", "least_change_taken_as_resolved": "10%"}, "Young's modulus": {"bar": "missed, with an error in a change of 20%, against a bar of 13% and 44% for predicting no change", "least_change_taken_as_resolved": "22%"}, "refractive index": {"bar": "missed, with an error in a change of 11%, against a bar of 3.5% and 22% for predicting no change", "least_change_taken_as_resolved": "13%"}, "mean bond length": {"bar": "missed, with an error in a change of 2.7% among films, against a bar of 2% and 22% for predicting no change", "least_change_taken_as_resolved": "4%"}, "mean coordination number": {"bar": "missed, with an error in a change of 13% (15% among films), against a bar of 10% and 69% for predicting no change", "least_change_taken_as_resolved": "17%"}}, "failed": {"Tauc gap, between like materials": "an error in a change of 29%, against a bar of 9% and 24% for predicting no change"}}, "atoms_in_the_cell": {"As": 24, "Ge": 5, "Se": 74}, "density_g_per_cm3": 4.272, "youngs_modulus_gpa": 14.515, "mean_coordination": 2.33, "mean_bond_length_angstrom": 2.398, "formation_energy_ev_per_atom": -0.044, "bulk_modulus_gpa": 11.09, "shear_modulus_gpa": 5.662, "failures": [], "structure_from_the_learned_potential": {"cubic_cell_side_angstrom": 14.569, "positions_angstrom": {"As": [[7.108, 11.74, 5.785], [13.031, 1.872, 7.017], [9.34, 2.064, 6.62], [4.249, 5.623, 9.56], [10.532, 5.323, 5.419], [2.314, 8.784, 10.139], [4.841, 14.06, 4.919], [4.697, 8.131, 1.769], [2.74, 7.88, 4.888], [5.797, 1.852, 8.543], [9.43, 8.716, 9.56], [0.843, 4.665, 8.554], [5.897, 8.417, 9.895], [0.716, 11.62, 11.85], [9.457, 12.075, 3.518], [14.148, 4.927, 11.926], [14.117, 13.899, 9.263], [3.739, 13.085, 12.99], [11.03, 3.108, 12.013], [12.782, 9.261, 8.632], [13.261, 6.784, 0.512], [4.87, 1.634, 1.955], [9.135, 2.311, 0.547], [8.069, 5.194, 8.101]], "Ge": [[11.671, 11.157, 11.016], [2.542, 11.478, 5.234], [9.023, 13.271, 11.457], [6.087, 0.564, 11.665], [7.267, 8.503, 13.304]], "Se": [[14.298, 10.01, 4.038], [3.22, 3.724, 10.663], [4.448, 6.207, 5.041], [3.419, 2.1, 8.996], [10.164, 3.113, 4.561], [7.487, 10.051, 0.534], [4.189, 9.773, 5.151], [4.115, 0.922, 12.901], [1.963, 12.283, 3.031], [12.785, 10.132, 14.329], [1.618, 1.487, 3.167], [10.934, 8.436, 4.298], [0.391, 11.047, 6.121], [1.504, 12.561, 9.714], [2.692, 6.092, 7.809], [8.712, 6.735, 10.779], [3.373, 7.011, 11.369], [10.453, 6.395, 3.237], [6.209, 9.933, 11.761], [11.16, 10.949, 1.263], [0.385, 6.708, 13.37], [0.559, 4.033, 5.064], [4.221, 6.507, 0.073], [2.887, 2.983, 1.903], [9.508, 9.284, 1.499], [4.788, 12.779, 0.616], [6.404, 6.341, 13.815], [2.455, 7.83, 2.516], [0.164, 0.22, 7.059], [14.503, 1.102, 1.457], [12.79, 9.089, 11.089], [13.404, 13.749, 2.113], [0.202, 1.325, 10.464], [12.614, 13.107, 12.072], [6.918, 14.12, 6.125], [4.17, 9.718, 8.872], [2.47, 10.048, 12.233], [9.435, 7.651, 12.854], [9.753, 14.473, 3.362], [10.966, 7.839, 7.959], [11.039, 14.443, 10.913], [11.673, 11.449, 8.662], [13.132, 2.616, 9.396], [7.672, 14.197, 13.164], [3.475, 11.149, 1.624], [11.053, 0.461, 7.135], [12.007, 14.236, 3.99], [11.853, 5.321, 12.474], [8.912, 3.547, 13.027], [14.286, 6.279, 9.916], [5.934, 2.574, 3.921], [6.836, 2.532, 10.602], [0.022, 5.077, 1.57], [7.931, 13.424, 9.332], [7.766, 3.886, 1.771], [1.41, 13.265, 13.496], [6.007, 7.039, 3.475], [12.063, 1.868, 13.846], [6.225, 3.874, 7.266], [13.197, 8.145, 4.916], [5.695, 13.401, 10.046], [14.059, 5.426, 6.717], [11.317, 3.107, 1.122], [6.021, 3.076, 0.391], [7.073, 11.755, 3.356], [7.496, 9.1, 8.186], [8.34, 6.18, 5.937], [9.585, 11.091, 12.12], [4.199, 1.774, 5.339], [9.99, 3.719, 8.254], [13.48, 4.109, 3.449], [9.521, 11.613, 5.886], [3.455, 13.134, 6.661], [14.294, 8.944, 1.142]]}}, "structure_relaxed_by_dft": {"cubic_cell_side_angstrom": 14.599, "positions_angstrom": {"As": [[7.028, 11.581, 5.856], [13.12, 1.896, 7.023], [9.327, 1.922, 6.743], [4.101, 5.819, 9.331], [10.464, 5.109, 5.366], [2.437, 8.94, 10.162], [4.751, 14.004, 4.937], [4.848, 8.25, 1.498], [2.414, 7.804, 4.425], [5.866, 1.886, 8.508], [9.613, 8.716, 9.673], [0.663, 4.806, 8.532], [6.068, 8.395, 10.09], [0.875, 11.741, 11.925], [9.527, 11.916, 3.712], [14.27, 4.833, 12.076], [14.314, 13.999, 9.296], [3.927, 13.192, 13.116], [11.004, 2.937, 12.284], [12.942, 9.281, 8.688], [13.308, 7.016, 0.479], [4.536, 1.767, 2.02], [8.942, 2.391, 0.731], [8.135, 5.156, 8.135]], "Ge": [[11.785, 11.221, 11.085], [2.285, 11.519, 5.103], [9.089, 13.309, 11.476], [6.179, 0.662, 11.639], [7.411, 8.295, 13.4]], "Se": [[14.137, 10.179, 3.732], [3.236, 3.881, 10.489], [4.158, 6.132, 4.411], [3.465, 2.229, 8.857], [9.726, 2.969, 4.571], [7.521, 9.451, 0.899], [3.706, 9.637, 5.324], [4.168, 1.006, 12.839], [2.061, 12.325, 2.85], [12.727, 10.426, 14.239], [1.461, 1.321, 3.29], [11.161, 8.145, 4.503], [0.002, 11.42, 5.735], [1.716, 12.736, 9.838], [2.382, 6.352, 7.749], [9.037, 6.69, 10.893], [3.383, 7.07, 11.315], [10.476, 6.287, 3.228], [6.374, 9.88, 11.983], [11.141, 10.965, 1.288], [0.387, 6.763, 13.365], [0.593, 4.634, 5.149], [4.294, 6.504, 14.577], [2.548, 3.133, 2.325], [9.784, 9.058, 1.522], [5.032, 12.997, 0.695], [6.368, 6.145, 13.485], [2.488, 8.27, 2.064], [0.292, 0.336, 7.056], [14.437, 1.009, 1.514], [12.932, 9.156, 11.152], [13.404, 13.638, 2.161], [0.301, 1.449, 10.417], [12.696, 13.227, 12.057], [6.82, 13.968, 6.17], [4.41, 9.694, 8.945], [2.652, 10.169, 12.262], [9.663, 7.653, 12.975], [9.765, 14.303, 3.397], [11.107, 7.884, 7.984], [11.096, 14.442, 10.797], [11.802, 11.451, 8.73], [13.057, 2.529, 9.455], [7.779, 14.347, 13.148], [3.789, 11.26, 1.625], [11.181, 0.425, 7.12], [12.031, 14.169, 4.036], [12.027, 5.027, 12.907], [8.955, 3.694, 13.237], [14.17, 6.244, 10.114], [5.859, 2.545, 3.9], [6.885, 2.649, 10.558], [0.075, 5.378, 1.606], [8.014, 13.442, 9.342], [7.508, 4.022, 1.83], [1.6, 13.249, 13.68], [5.913, 7.335, 3.473], [11.686, 1.446, 14.115], [6.422, 3.82, 7.119], [13.519, 8.087, 4.589], [5.772, 13.51, 10.052], [13.75, 5.573, 6.826], [11.234, 2.775, 1.383], [5.879, 3.012, 0.414], [7.15, 11.605, 3.418], [7.646, 9.066, 8.338], [8.435, 6.266, 6.028], [9.666, 11.142, 12.182], [4.201, 1.694, 5.417], [10.072, 3.662, 8.241], [13.673, 4.232, 3.424], [9.419, 11.534, 6.116], [3.353, 13.008, 6.631], [14.382, 9.236, 0.816]]}}, "run_times": ["melt and quench on a learned NEP in LAMMPS, and an anneal on PET-MAD-S 1.6, 6 runs (97 to 103 atoms): 1,225 to 1,525 s each on 4 vCPUs (AMD EPYC).", "r²SCAN+rVV10 relaxation in VASP, 6 runs (97 to 103 atoms): 519 to 1,767 s each on 16 vCPUs (AMD EPYC, Intel Xeon).", "r²SCAN response to a field in VASP, 4 runs (97 to 103 atoms): 1,014 to 1,969 s each on 16 vCPUs (AMD EPYC, Intel Xeon).", "r²SCAN+rVV10 force constants in VASP, 4 runs (97 to 103 atoms): 503 to 832 s each on 16 vCPUs (AMD EPYC, Intel Xeon).", "r²SCAN+rVV10 elastic constants in VASP, 6 runs (97 to 103 atoms): 791 to 1,409 s each on 16 vCPUs (AMD EPYC, Intel Xeon).", "HSE06 levels in VASP, 4 runs (97 to 103 atoms): 162 to 246 s each on 16 vCPUs (AMD EPYC, Intel Xeon).", "r²SCAN optical spectrum in VASP, 4 runs (97 to 103 atoms): 419 to 653 s each on 16 vCPUs (AMD EPYC, Intel Xeon)."]}